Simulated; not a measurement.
{"formula": "CaPtSi", "space_group": "P2_1/c", "property": "vacancy", "of": {"defect": "Ca vacancy", "charge": 0}, "method": {"name": "r²SCAN supercell, relaxed in a fixed cell", "program": "dft", "known_error": "In 25 pure metals the vacancy's energy was 0.3 eV from the measured one on average and up to 1.1 eV off; no alloy or metallic compound was checked, and of magnetic compounds only two oxides, whose O vacancies were 0.3 and 0.9 eV too high."}, "notes": ["It is in a supercell of 48 atoms that repeats every 9.7 Å.", "In the compound the chemical potential of Ca is at most its element's, and wherever it is lower, the vacancy costs less by as much.", "The values leave out spin–orbit coupling.", "The remaining notes are on the crystal's structure and ground state.", "A real form can lie above another if it is made at high pressure or temperature. DFT can also misrank two forms, as r²SCAN puts rutile above anatase, and hcp Co above bcc."], "caution": "Some of these results are doubtful; see the notes after them.", "values": {"formation_energy_with_its_atom_put_in_its_element_eV": 2.89, "the_same_with_no_atom_moved_eV": 3.13, "element_as": "fcc Ca (space group Fm-3m)", "change_of_net_moment_muB": 0.0}, "structure": {"cell": {"a": 5.935, "b": 5.9, "c": 7.699, "beta": 117.79}, "sites": [["Ca", "4e", 0.2039, 0.1299, 0.3868], ["Pt", "4e", 0.3759, 0.6078, 0.3095], ["Si", "4e", 0.2381, 0.6221, 0.5556]], "relaxed_in": "r²SCAN", "starting_structure": "a calculated one from the Materials Project"}, "ground_state": {"method": "r²SCAN", "program": "dft", "energy_above_hull_meV_per_atom": 23, "magnetic_order": "none"}, "notes_on_the_results": {"notes": ["The energy with no atom moved is rough, since it adds the gain by relaxing as found on the relaxation's coarser k-points.", "Relaxing moves the nearest atoms: 6 Pt by between 0.06 Å inwards and 0.10 Å outwards; 6 Si by between 0.09 Å inwards and 0.03 Å outwards; 1 Ca by 0.26 Å inwards.", "The final run's finer k-points raised the vacancy's energy by 0.10 eV, which is included. A learned potential (PET-OMat) gave DFT its first guess, and found no other low minimum by pushing the atoms around this vacancy.", "The remaining notes are on the crystal's structure and ground state.", "The crystal lies 23 meV per atom above another structure of this formula, one from the Materials Project in space group P2_13."]}, "run_times": {"this_property": ["The learned potential PET-OMat, relaxations of a supercell with a vacancy (47 atoms, 1 defect position): 34 s on 16 vCPUs (AMD EPYC).", "r²SCAN relaxation in a fixed cell, 2 runs (18 k-points, 5 steps): 37 s (48 atoms) and 46 s (47 atoms) on 16 vCPUs (AMD EPYC).", "r²SCAN single point, 2 runs (47 atoms): 65 s (18 k-points, spin-polarised) and 3.1 min (160 k-points) on 16 vCPUs (Intel Xeon).", "r²SCAN single point, 4 runs: from 15 s (12 atoms, 72 k-points) to 3.3 min (47 atoms, 18 k-points, spin-polarised) on 4 vCPUs, summing to 6.1 min.", "Together these used 2.0 vCPU-hours.", "Its runs, timed or not, include those on the perfect crystal, but not any shared ones behind its element's energy."]}}